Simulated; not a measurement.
{"formula": "BaIr12B6", "space_group": "R-3m", "property": "relaxed structure and formation energy", "method": {"name": "r²SCAN", "program": "our DFT code", "known_error": "On alloys and other crystals with few anions or none in our tests, it missed measured formation enthalpies by 0.05 eV per atom and volumes by 1.5% on average. Its competing phases and elements may have used any of our builds. Put on one zero, their energies agreed within 0.13 meV per atom in nine of ten, but about one magnetic run in fifty ended in another state."}, "notes": ["A learned potential took the relaxation's first steps, and DFT finished it. No distortion of lower symmetry was looked for, except any that an order of spins or orbitals brings, so the crystal may be unstable against one.", "The values with spin–orbit coupling rest on a further run, with no atom moved. All the others leave it out. In our tests on six compounds, our DFT code and VASP differed by 0.01 eV per atom on average in the coupling's effect on the formation energy.", "The hull is built from a list of measured and predicted phases of these elements, in the same method. Most of those were relaxed by a learned potential and then loosely by DFT, which in a few left the potential's cell as it was.", "In our tests the cohesive energies of 22 transition metals missed by 0.4 eV per atom on average, and a compound carries its elements' errors in proportion.", "The states at the Fermi level are averaged over about 0.1 eV.", "A label such as Ir1 counts that element's sites, in the structure's order.", "The formation energy is relative to bcc Ba, fcc Ir and α-rhombohedral B.", "Our list of phases has no other structure of this formula, so none was compared."], "structure": {"cell": {"a": 10.247, "c": 8.247}, "sites": [["Ba", "3a", 0, 0, 0], ["Ir", "18g", 0.3647, 0, 0.5], ["Ir", "18h", 0.0887, 0.9113, 0.3631], ["B", "18h", 0.1444, 0.8556, 0.6284]], "relaxed_in": "r²SCAN", "before_relaxation": {"source": "a calculated one from the Alexandria database", "space_group": "R-3m", "cell": {"a": 10.326, "c": 8.304}, "sites": [["Ba", "3a", 0, 0, 0], ["Ir", "18g", 0.3651, 0, 0.5], ["Ir", "18h", 0.0886, 0.9114, 0.3633], ["B", "18h", 0.1447, 0.8553, 0.6265]]}}, "values": {"formation_energy_eV_per_atom": -0.264, "energy_above_hull_meV_per_atom": 31, "cohesive_energy_eV_per_atom": 6.83, "band_gap_eV": 0.0, "states_at_fermi_level_per_eV_per_atom": 0.69, "unenhanced_sommerfeld_coefficient_mJ_per_K2_per_mol_of_atoms": 1.64, "density_g_per_cm3": 16.66, "volume_Å3_per_atom": 13.16, "magnetic_order": "none", "formation_energy_with_spin_orbit_eV_per_atom": -0.248, "band_gap_with_spin_orbit_eV": 0.0, "states_at_fermi_level_with_spin_orbit_per_eV_per_atom": 0.65, "dimensions_of_bonding": 3, "is_polar": false, "nearest_neighbours_Å": {"Ir–B": 2.22, "Ba–B": 3.37}, "neighbours": {"Ba": "6 B at 3.37 Å and 18 Ir (6 at 3.38 and 12 at 3.54 Å) [6 more B at 4.00 Å]", "Ir1": "4 B (2 at 2.22 and 2 at 2.25 Å), 7 Ir at 2.71 to 2.80 Å and 2 Ba at 3.54 Å", "Ir2": "3 B (2 at 2.24 and 1 at 2.40 Å), 9 Ir at 2.71 to 2.81 Å and 1 Ba at 3.38 Å", "B": "7 Ir at 2.22 to 2.40 Å and 1 Ba at 3.37 Å [BIr₇Ba square antiprism]"}, "lowest_mixture_of_other_formulas": [{"formula": "BaIr4B4", "space_group": "P-1", "share_of_atoms": 0.474, "formation_energy_eV_per_atom": -0.487, "structure_is_from": "our own calculations"}, {"formula": "Ir2B", "space_group": "P2_1/m", "share_of_atoms": 0.316, "formation_energy_eV_per_atom": -0.202, "structure_is_from": "our own calculations"}, {"formula": "Ir", "share_of_atoms": 0.21}], "energy_above_that_mixture_meV_per_atom": 31}, "notes_on_the_results": {"notes": ["The relaxed crystal is itself among the listed phases, one from Alexandria.", "No lower state came from starting with parallel or opposed spins."]}, "run_times": {"relaxation_and_ground_state": ["The learned potential PET-MAD, first guess at the structure, which DFT may not use (19 atoms): 13 s on 4 vCPUs (AMD EPYC).", "Our DFT code, r²SCAN single point, 3 runs (19 atoms): from 13 s (175 k-points, light settings) to 24 s (54 k-points, spin-polarised) on 4 vCPUs (AMD EPYC), summing to 53 s.", "Our DFT code, r²SCAN single point, 9 runs: from 10 s (19 atoms, 175 k-points, spin-polarised, light settings) to 24 s (38 atoms, 80 k-points, spin-polarised, light settings) on 16 vCPUs, summing to 2.4 min.", "Our DFT code, r²SCAN relaxation (19 atoms, 160 k-points, 6 steps): 14 s on 16 vCPUs (AMD EPYC).", "Our DFT code, r²SCAN single point with band energies (19 atoms, 176 k-points, bands at 116 k-points): 17 s on 16 vCPUs (AMD EPYC).", "Our DFT code, r²SCAN single point with density of states (19 atoms, 100 k-points, 800-point k-mesh for the density of states): 12 s on 16 vCPUs (AMD EPYC).", "Our DFT code, r²SCAN+SOC single point with density of states (19 atoms, 100 k-points, 800-point k-mesh for the density of states): 37 s on 16 vCPUs (AMD EPYC).", "Together these used 64 vCPU-minutes."]}}